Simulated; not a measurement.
{"formula": "LaVO4", "space_group": "P2_1/c", "property": "the phonon spectrum, its stability, and the vibrational entropy and zero-point energy", "method": {"name": "harmonic phonons, starting from the crystal as relaxed in r²SCAN", "program": "dft", "settings": {"functional": "r2SCAN"}, "run_in": "r²SCAN", "as_run": ["Harmonic phonons with r²SCAN, by frozen waves at 8 distinct wavevectors, interpolated by phonopy from a superlattice that is at least 13 Å across. The LO–TO splitting is from Born charges and ε∞ found by perturbation theory with r²SCAN."], "by_quantity": ["standard entropy: r²SCAN, harmonic, at 298 K", "heat capacity: r²SCAN, harmonic, at constant volume, at 298 K", "highest phonon at Γ without LO–TO splitting: r²SCAN, harmonic"], "in_general": "Force constants come from frozen waves, after relaxing the crystal again if the functional is another, and the LO–TO splitting from Born charges. Anharmonicity is left out, so a structure that heat keeps stable can have imaginary modes. Soft modes depend strongly on the cell, and therefore on the functional. Nine in ten simple crystals' entropies lie within 6% of measured ones (76 tests; CRC Handbook; Robie and Hemingway, 1995). The DFT code gives the forces and Born charges. Our own scripts find the force constants and frequencies at the calculated wavevectors. phonopy interpolates between them, and the scripts sum over its modes."}, "notes": ["Harmonic phonons with r²SCAN, by frozen waves at 8 distinct wavevectors, interpolated by phonopy from a superlattice that is at least 13 Å across. The LO–TO splitting is from Born charges and ε∞ found by perturbation theory with r²SCAN.", "Dispersion: every mode's frequency in cm⁻¹ along three lines from Γ, in the reciprocal axes of the conventional cell, up to the wave that doubles the primitive cell. A point with * is interpolated. At ζ = 0 the modes have the field of a long wave along that line."], "values": {"has_no_imaginary_phonon_by_r²SCAN": true, "lowest_optical_phonon_at_Γ_(negative_if_imaginary)_by_r²SCAN_in_cm⁻¹": 68, "highest_phonon_at_Γ_without_the_LO_shift_by_r²SCAN_in_cm⁻¹": 897, "lowest_phonon_among_the_waves_that_double_the_cell_(negative_if_imaginary)_by_r²SCAN_in_cm⁻¹": 47, "most_imaginary_phonon_(negative_or_0_if_there_is_none)_by_r²SCAN_in_cm⁻¹": 0, "top_of_the_phonon_spectrum_by_r²SCAN_in_cm⁻¹": 947, "mean_phonon_frequency_by_r²SCAN_in_cm⁻¹": 370, "ratio_of_the_lowest_phonon_gap's_upper_edge_to_its_lower_(1_if_there_is_no_gap)_by_r²SCAN": 1.57, "zero-point_energy_by_r²SCAN_in_meV_per_atom": 68.8, "vibrational_entropy_at_298_K_by_r²SCAN_in_J/(K·mol_of_atoms)": 21.6, "harmonic_heat_capacity_at_298_K_by_r²SCAN_in_J/(K·mol_of_atoms)": 18.8}, "structure": {"cell": {"a": 6.724, "b": 7.29, "c": 8.4, "beta": 125.73}, "sites": [["La", "4e", 0.1756, 0.1564, 0.2781], ["V", "4e", 0.3138, 0.6649, 0.1988], ["O", "4e", 0.1116, 0.6562, 0.6141], ["O", "4e", 0.1814, 0.0016, 0.7541], ["O", "4e", 0.3424, 0.6054, 0.0181], ["O", "4e", 0.391, 0.2202, 0.1183]], "relaxed_in": "r²SCAN", "starting_structure": "a measured one from the Crystallography Open Database"}, "notes_on_the_results": {"notes": ["Stability: no mode is imaginary at the wavevectors that were calculated, and the interpolation finds none between them, though it can miss a weak instability to a uniform strain.", "At Γ the optical modes are at 68, 72, 80, 90, 92, 100, 104, 105, 117, 123, 128, 130, 137, 145, 155, 156, 156, 157, 167, 168, 169, 186, 190, 196, 201, 220, 227, 227, 227, 239, 250, 253, 256, 292, 297, 305, 310, 329, 331, 348, 358, 368, 369, 386, 394, 394, 402, 425, 428, 434, 439, 439, 480, 778, 781, 784, 799, 802, 804, 822, 831, 843, 849, 853, 868 (×2), 882, 884 and 897 cm⁻¹. That is without the field of a longitudinal wave, with which the highest is 943 cm⁻¹. The whole spectrum's top is 947 cm⁻¹.", "On the zone's boundary, where a wave doubles the cell, the lowest mode at each point is 47 cm⁻¹ at q = (0, 0, 1/2), 49 cm⁻¹ at q = (0, 1/2, 0), 54 cm⁻¹ at q = (0, 1/2, 1/2), 61 cm⁻¹ at q = (1/2, 0, 0), 62 cm⁻¹ at q = (1/2, 0, 1/2), 70 cm⁻¹ at q = (1/2, 1/2, 1/2) and 77 cm⁻¹ at q = (1/2, 1/2, 0). The softest has 62% of its kinetic energy on La, 23% on O and 15% on V, and moves the atoms mostly along a. Here q is in the reciprocal axes of the conventional cell.", "Branches, with each element's share of their kinetic energy: 56 from 0 to 494 cm⁻¹ (64% O, 21% La, 14% V); 16 from 775 to 947 cm⁻¹ (75% O, 25% V). The gap between them is 281 cm⁻¹ wide, and the frequency of its upper edge is 1.57 times that of its lower edge.", "The mean frequency is 370 cm⁻¹. By element it is 122 for La, 424 for V and 419 for O. At 298 K the root-mean-square displacement along one axis, averaged over all directions, is 0.079 Å for La, 0.073 Å for V and 0.104 Å for O.", "The zero-point energy is 68.8 meV per atom, and the vibrational free energy, with it, is 37 meV per atom at 298 K, −55 at 600 K and −233 at 1000 K. At 298 K the entropy is 21.6 and the heat capacity at constant volume 18.8 J/(K·mol of atoms), which is 75% of 3R. These leave out anharmonicity and thermal expansion.", "Along (ζ, 0, 0), ζ = 0: 0 (×3), 68, 72, 80, 90, 93, 100, 104, 105, 117, 123, 128, 136, 137, 145, 155, 156, 156, 163, 167, 169, 186, 190, 196, 201, 206, 227, 227, 227, 239, 250, 252, 253, 276, 292, 297, 305, 310, 329, 331, 348, 358, 368, 369, 386, 394, 394, 402, 425, 430, 439, 439, 448, 480, 778, 781, 799, 802, 804, 806, 822, 831, 849, 853, 867, 868, 882, 884, 897, 942; ζ = 1/4*: 39, 48, 71, 72, 84, 84, 96, 100, 106, 107, 116, 119, 130, 134, 140, 141, 145, 151, 156, 164, 166, 171, 180, 180, 191, 194, 199, 209, 216, 222, 222, 226, 245, 250, 257, 271, 290, 305, 317, 323, 326, 348, 353, 359, 366, 376, 377, 384, 390, 397, 407, 415, 438, 439, 446, 489, 779, 781, 788, 795, 805, 820, 826, 827, 832, 851, 867, 869, 882, 884, 909, 945; ζ = 1/2: 61, 65, 75, 79, 83, 89, 101, 102, 110, 117, 122, 122, 128, 135, 139, 153, 155, 158, 159, 160, 170, 178, 186, 188, 191, 198, 200, 205, 209, 217, 224, 232, 244, 246, 248, 278, 284, 314, 316, 318, 346, 356, 357, 364, 364, 368, 373, 377, 391, 393, 394, 399, 438, 441, 444, 494, 779, 783, 785, 796, 804, 806, 817, 829, 842, 848, 867, 871, 882, 883, 918, 947.", "Along (0, ζ, 0), ζ = 0: 0 (×3), 68, 72, 81, 90, 92, 100, 105, 105, 117, 123, 128, 130, 137, 145, 156, 156, 157, 157, 168, 169, 186, 190, 196, 201, 219, 220, 227, 227, 238, 239, 250, 253, 256, 297, 303, 310, 314, 329, 331, 348, 358, 368, 370, 392, 394, 394, 402, 425, 428, 434, 439, 439, 481, 781, 784, 799, 802, 804, 821, 831, 843, 848, 853, 868 (×2), 882, 883, 897, 907; ζ = 1/4*: 25, 35, 63, 70, 73, 76, 87, 97, 104, 105, 107, 111, 121, 127, 136, 138, 143, 147, 152, 160, 163, 165, 176, 189, 190, 202, 204, 215, 216, 221, 231, 234, 239, 246, 255, 256, 289, 297, 318, 322, 330, 334, 349, 360, 370, 374, 384, 390, 397, 402, 411, 426, 436, 440, 449, 475, 785, 787, 797, 804, 810, 814, 831, 832, 849, 853, 870, 876, 879, 882, 898, 906; ζ = 1/2: 49 (×2), 62 (×2), 77 (×2), 101 (×2), 108 (×2), 111 (×2), 123 (×2), 136 (×2), 147 (×2), 149 (×2), 161 (×2), 188 (×2), 207 (×2), 209 (×2), 212 (×2), 225 (×2), 243 (×2), 256 (×2), 287 (×2), 324 (×2), 336 (×2), 358 (×2), 372 (×2), 384 (×2), 397 (×2), 417 (×2), 440 (×2), 462 (×2), 792 (×2), 797 (×2), 815 (×2), 825 (×2), 850 (×2), 874 (×2), 880 (×2), 902 (×2).", "Along (0, 0, ζ), ζ = 0: 0 (×3), 68, 72, 80, 90, 93, 100, 104, 105, 117, 123, 128, 137, 141, 145, 155, 156, 156, 161, 167, 169, 186, 190, 196, 201, 211, 227, 227, 227, 234, 239, 250, 253, 262, 292, 301, 305, 310, 329, 331, 348, 362, 368, 369, 386, 394, 396, 402, 425, 434, 439, 439, 447, 480, 778, 781, 784, 799, 802, 822, 826, 831, 849, 853, 868, 868, 882, 884, 897, 925; ζ = 1/4*: 27, 33, 61, 61, 75, 77, 87, 92, 96, 103, 108, 118, 129, 134, 137, 145, 149, 153, 153, 162, 165, 167, 171, 184, 194, 195, 201, 212, 218, 220, 224, 231, 236, 245, 245, 253, 300, 300, 311, 314, 326, 341, 348, 369, 371, 373, 375, 385, 401, 402, 423, 427, 437, 440, 452, 474, 777, 779, 788, 794, 799, 822, 832, 836, 837, 863, 867, 871, 881, 891, 893, 921; ζ = 1/2: 47 (×2), 63 (×2), 79 (×2), 89 (×2), 101 (×2), 113 (×2), 138 (×2), 141 (×2), 155 (×2), 163 (×2), 166 (×2), 176 (×2), 195 (×2), 203 (×2), 213 (×2), 230 (×2), 232 (×2), 241 (×2), 301 (×2), 320 (×2), 333 (×2), 354 (×2), 380 (×2), 388 (×2), 392 (×2), 422 (×2), 437 (×2), 462 (×2), 777 (×2), 791 (×2), 806 (×2), 838 (×2), 851 (×2), 873 (×2), 883 (×2), 909 (×2)."]}, "run_times": {"this_calculation": ["r²SCAN single point, 37 runs (24 atoms, 32 k-points): 22 to 57 s each on 4 vCPUs, summing to 23 min.", "r²SCAN single point, 126 runs (48 atoms, 16 k-points): 13 to 44 s each on 16 vCPUs, summing to 45 min.", "r²SCAN DFPT permittivity and Born charges with their ground state (24 atoms, 36 k-points, 36-point k-mesh for the density and further k-points of its own for the field's response): 12 s on 16 vCPUs (AMD EPYC).", "phonopy, phonon spectrum and thermal properties from given force constants (24 atoms): 18 s on 4 vCPUs (Intel Xeon).", "phonopy, phonon dispersion from given force constants (24 atoms): 2 s on 4 vCPUs (Intel Xeon).", "Together these used 14 vCPU-hours."]}}